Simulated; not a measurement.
{"formula": "HfCo2Au", "space_group": "P4/mmm", "property": "Mössbauer parameters", "of": {"nucleus": "197Au"}, "method": {"name": "r²SCAN", "program": "dft", "known_error": "Those of linear gold(I) were 11 to 38% too small, and those of square-planar gold(III) up to 1.9 mm/s off, most of all where the measured one is near zero. These runs use the DFT code's usual PAW data, as the ground state did."}, "notes": ["The hyperfine field rests on the calculated magnetic order, leaves out its orbital and dipolar parts, which can be as large, and isn't given as a value. It has hardly been tested at this nucleus, and may be several times off.", "Spin–orbit coupling is left out, which can move the gradients at and beside Hf and Au. In our tests it moved some heavy elements' by next to nothing, and Bi's in Bi₂Se₃ by over half.", "The gradients are those of the magnetic state, whose order, uneven filling of the orbitals or slight distortion can give a site a gradient or an asymmetry that the structure's symmetry forbids.", "The line was fitted to shifts from −1.47 to +2.45 mm/s, so one outside that range may be further off.", "The remaining notes are on the crystal's structure and ground state.", "r²SCAN puts the magnetic metals Cr, Fe and Co too low in energy beside many of their compounds, so one that has been made can seem unstable, most of all where that element is among its competing phases.", "r²SCAN can give a metal moments that are too large, or that the real one lacks, and can choose the wrong order."], "structure": {"cell": {"a": 3.963, "c": 3.606}, "sites": [["Hf", "1a", 0, 0, 0], ["Co", "2e", 0, 0.5, 0.5], ["Au", "1c", 0.5, 0.5, 0]], "relaxed_in": "r²SCAN", "starting_structure": "a calculated one from the Alexandria database"}, "values": {"sites": {"Au": {"isomer_shift_mm_per_s": null, "quadrupole_splitting_mm_per_s": 0.04, "Vzz_1e21_V_per_m2": 0.37, "asymmetry": 0, "Vzz_axis": "along c", "contact_hyperfine_field_T": null}}}, "ground_state": {"method": "r²SCAN", "program": "dft", "energy_above_hull_meV_per_atom": 154, "magnetic_order": "ferromagnetic"}, "notes_on_the_results": {"notes": ["The parameters are for atoms at rest. Velocities are for the γ ray of 77.3 keV. The splitting has the sign of eQVzz, for the ground level's tabulated quadrupole moment Q of +547 mb (Stone, IAEA, INDC(NDS)-0833, 2021).", "At Au the isomer shift comes out as +4.72 mm/s.", "At Au the calculation gives a contact hyperfine field of −90.0 T, counted as positive along the crystal's net spin moment.", "By Löwdin's projections in the DFT code, Au's d orbitals hold 9.48 electrons, and dxy + dx²−y² − (dxz + dyz)/2 − dz² is −0.04, with z along the axis of Vzz. These counts move charge from anions to cations, so they compare only between sites with like neighbours, and to about 0.03 electron. A positive imbalance makes Vzz more positive, but uneven p orbitals, which aren't counted, often outweigh it.", "The isomer shift is against a source in Pt, from the density at the nucleus by a straight line that is fitted to the measured shifts of 12 sites. It misses those by nearly a fifth of their range, so the shift isn't given as a value."]}, "run_times": {"this_property": ["r²SCAN single point with electric field gradients (4 atoms, 17,248 k-points, spin-polarised): 81 s on 16 vCPUs (Intel Xeon).", "r²SCAN single point with electric field gradients on a coarser k-mesh as a check (4 atoms, 6,750 k-points, spin-polarised): 83 s on 4 vCPUs (Intel Xeon).", "r²SCAN single point (4 atoms, 3,888 k-points, spin-polarised): 98 s on 4 vCPUs (AMD EPYC).", "Together these used 34 vCPU-minutes."]}}